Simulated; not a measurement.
{"material": "amorphous Pr₀.₈Hf₀.₂O₁.₆ on 4H-SiC", "family": "amorphous insulators on GaN and silicon carbide", "design": {"channel": "4H-SiC", "host": "Pr", "guest": "Hf", "share": 0.2, "nitrogen": 0}, "what": "one periodic stack of partly crystallised Pr₀.₈Hf₀.₂O₁.₆ and 4H-SiC(0001), with two interfaces", "formula": "Hf7Pr28C120H24O68Si120", "method": "Quenched from the melt with the learned potential PET-MAD, and partly relaxed in r²SCAN (our DFT code) with the channel's inner planes held. The barriers use this stack's line-up, HSE06 edges for the channel, and dielectric-dependent PBE0 edges for the vibrating glass. The channel is two mirrored halves, whose backs are capped with hydrogen and face each other across a gap.", "check_against_measurements": {"summary": "Barriers for holes were compared with 18 photoemission values from three groups, mostly of simple oxides on GaN. A change of insulator within one group's values was 0.63 eV off, against 1.03 eV for predicting no change, but among the metal oxides alone it was hardly better than predicting no change. Barriers for electrons failed the same check (1.6 eV off, no better than no change), and oxynitrides, the interface's own dipole and the other properties are unchecked.", "properties": {"barrier for holes": {"bar": "missed, with an error in a change of 0.63 eV, where 0.5 was allowed and predicting no change gives 1.03", "least_change_taken_as_resolved": "0.65 eV"}}, "failed": {"barrier for electrons": "an error in a change of 1.63 eV, against a bar of 0.50 and 1.60 for predicting no change"}}, "known_limit": "Against 12 measured cases on GaN and SiC, ten of this method's conduction edges were within about 0.8 eV, as often high as low. MgO's was about 3 eV too low, and that of an oxide of Al and Ti 1.5 eV too high. So a change in the barrier for electrons between insulators was no better than predicting none. Where our DFT code holds a lanthanide's 4f shell in the core, it uses pslibrary's PAW files with an added f projector. That projector was set by agreement with VASP, so a repeat in VASP isn't wholly independent.", "caveats": ["The learned potential treated Pr as La. DFT has Pr with its 4f shell in the core, so the edges leave out any 4f levels.", "By our own rule, a cell is partly crystallised if its cations' strongest Bragg peak is over half a perfect crystal's. Glassy ones have 0.15 to 0.4 of it, and some lie between.", "The hybrid's gaps of these glasses can miss those of real films by about 2 eV either way. Silica's is 9.9 eV against a measured 8.9 (Afanas'ev and Stesmans, 2000), and MgO's barriers on GaN are 2.3 eV for holes and 0.1 for electrons, against a measured 1.2 and 2.8 (Supardan and colleagues, 2019)."], "caution": "Some of these results are doubtful; see the notes after them.", "quench_ps": 13.8, "partly_crystallised": true, "strongest_bragg_peak_of_the_cations": 0.648, "barriers_ev": {"electrons": -0.018, "holes": 2.122}, "r2scan_gap_at_one_k_point_ev": 1.755, "largest_force_left_ev_angstrom": 0.201, "structure_from_learned_potential": {"lattice_angstrom": [[9.228, 5.328, 0.0], [-9.228, 5.328, 0.0], [0.0, 0.0, 45.94]], "sites_fractional": [["Si", 0.999, 0.4995, 0.5932], ["Si", 0.1607, 0.8327, 0.5977], ["Si", 0.9922, 0.9987, 0.5953], ["Si", 0.1626, 0.3313, 0.5968], ["Si", 0.3306, 0.662, 0.5983], ["Si", 0.328, 0.1637, 0.5987], ["Si", 0.4941, 0.4981, 0.5988], ["Si", 0.6642, 0.8395, 0.5968], ["Si", 0.497, 0.9994, 0.5976], ["Si", 0.6661, 0.3336, 0.5984], ["Si", 0.8302, 0.6696, 0.5975], ["Si", 0.8329, 0.1699, 0.5965], ["C", 0.1672, 0.6686, 0.5834], ["C", 0.3292, 0.9988, 0.5838], ["C", 0.1639, 0.1656, 0.5831], ["C", 0.3307, 0.4982, 0.5832], ["C", 0.4941, 0.8312, 0.5833], ["C", 0.4974, 0.3325, 0.5848], ["C", 0.6618, 0.6668, 0.5843], ["C", 0.8294, 0.0024, 0.5817], ["C", 0.6639, 0.1674, 0.5833], ["C", 0.8304, 0.5013, 0.5832], ["C", 0.9963, 0.8323, 0.5826], ["C", 0.9994, 0.3339, 0.5818], ["Si", 0.1672, 0.6672, 0.5419], ["Si", 0.3325, 0.9999, 0.5425], ["Si", 0.1667, 0.1666, 0.5421], ["Si", 0.3334, 0.5, 0.5422], ["Si", 0.4987, 0.8328, 0.5422], ["Si", 0.4994, 0.333, 0.5428], ["Si", 0.6655, 0.6665, 0.5426], ["Si", 0.8323, 0.0003, 0.5414], ["Si", 0.6657, 0.1667, 0.5422], ["Si", 0.8328, 0.5, 0.5418], ["Si", 0.9994, 0.833, 0.5418], ["Si", 0.0, 0.3333, 0.5412], ["C", 0.1667, 0.5, 0.5281], ["C", 0.3333, 0.8333, 0.5281], ["C", 0.1667, 1.0, 0.5281], ["C", 0.3333, 0.3333, 0.5281], ["C", 0.5, 0.6667, 0.5281], ["C", 0.5, 0.1667, 0.5281], ["C", 0.6667, 0.5, 0.5281], ["C", 0.8333, 0.8333, 0.5281], ["C", 0.6667, 1.0, 0.5281], ["C", 0.8333, 0.3333, 0.5281], ["C", 0.0, 0.6667, 0.5281], ["C", 0.0, 0.1667, 0.5281], ["Si", 0.1667, 0.5, 0.4869], ["Si", 0.3333, 0.8333, 0.4869], ["Si", 0.1667, 1.0, 0.4869], ["Si", 0.3333, 0.3333, 0.4869], ["Si", 0.5, 0.6667, 0.4869], ["Si", 0.5, 0.1667, 0.4869], ["Si", 0.6667, 0.5, 0.4869], ["Si", 0.8333, 0.8333, 0.4869], ["Si", 0.6667, 1.0, 0.4869], ["Si", 0.8333, 0.3333, 0.4869], ["Si", 0.0, 0.6667, 0.4869], ["Si", 0.0, 0.1667, 0.4869], ["C", 0.1667, 0.6667, 0.4732], ["C", 0.3333, 0.0, 0.4732], ["C", 0.1667, 0.1667, 0.4732], ["C", 0.3333, 0.5, 0.4732], ["C", 0.5, 0.8333, 0.4732], ["C", 0.5, 0.3333, 0.4732], ["C", 0.6667, 0.6667, 0.4732], ["C", 0.8333, 0.0, 0.4732], ["C", 0.6667, 0.1667, 0.4732], ["C", 0.8333, 0.5, 0.4732], ["C", 0.0, 0.8333, 0.4732], ["C", 0.0, 0.3333, 0.4732], ["Si", 0.1667, 0.6667, 0.4321], ["Si", 0.3333, 0.0, 0.4321], ["Si", 0.1667, 0.1667, 0.4321], ["Si", 0.3333, 0.5, 0.4321], ["Si", 0.5, 0.8333, 0.4321], ["Si", 0.5, 0.3333, 0.4321], ["Si", 0.6667, 0.6667, 0.4321], ["Si", 0.8333, 0.0, 0.4321], ["Si", 0.6667, 0.1667, 0.4321], ["Si", 0.8333, 0.5, 0.4321], ["Si", 0.0, 0.8333, 0.4321], ["Si", 0.0, 0.3333, 0.4321], ["C", 1.0, 0.5, 0.4185], ["C", 0.1667, 0.8333, 0.4185], ["C", 0.0, 0.0, 0.4185], ["C", 0.1667, 0.3333, 0.4185], ["C", 0.3333, 0.6667, 0.4185], ["C", 0.3333, 0.1667, 0.4185], ["C", 0.5, 0.5, 0.4185], ["C", 0.6667, 0.8333, 0.4185], ["C", 0.5, 1.0, 0.4185], ["C", 0.6667, 0.3333, 0.4185], ["C", 0.8333, 0.6667, 0.4185], ["C", 0.8333, 0.1667, 0.4185], ["Si", 1.0, 0.5, 0.3773], ["Si", 0.1667, 0.8333, 0.3773], ["Si", 0.0, 0.0, 0.3773], ["Si", 0.1667, 0.3333, 0.3773], ["Si", 0.3333, 0.6667, 0.3773], ["Si", 0.3333, 0.1667, 0.3773], ["Si", 0.5, 0.5, 0.3773], ["Si", 0.6667, 0.8333, 0.3773], ["Si", 0.5, 1.0, 0.3773], ["Si", 0.6667, 0.3333, 0.3773], ["Si", 0.8333, 0.6667, 0.3773], ["Si", 0.8333, 0.1667, 0.3773], ["C", 0.1667, 0.6667, 0.3636], ["C", 0.3333, 0.0, 0.3636], ["C", 0.1667, 0.1667, 0.3636], ["C", 0.3333, 0.5, 0.3636], ["C", 0.5, 0.8333, 0.3636], ["C", 0.5, 0.3333, 0.3636], ["C", 0.6667, 0.6667, 0.3636], ["C", 0.8333, 0.0, 0.3636], ["C", 0.6667, 0.1667, 0.3636], ["C", 0.8333, 0.5, 0.3636], ["C", 0.0, 0.8333, 0.3636], ["C", 0.0, 0.3333, 0.3636], ["H", 0.1667, 0.6667, 0.3403], ["H", 0.3333, 0.0, 0.3403], ["H", 0.1667, 0.1667, 0.3403], ["H", 0.3333, 0.5, 0.3403], ["H", 0.5, 0.8333, 0.3403], ["H", 0.5, 0.3333, 0.3403], ["H", 0.6667, 0.6667, 0.3403], ["H", 0.8333, 0.0, 0.3403], ["H", 0.6667, 0.1667, 0.3403], ["H", 0.8333, 0.5, 0.3403], ["H", 0.0, 0.8333, 0.3403], ["H", 0.0, 0.3333, 0.3403], ["Si", 0.9961, 0.4949, 0.9995], ["Si", 0.1725, 0.8408, 0.9987], ["Si", 0.0043, 1.0, 0.0019], ["Si", 0.1656, 0.3321, 0.9997], ["Si", 0.3367, 0.6706, 0.9988], ["Si", 0.338, 0.1728, 0.0013], ["Si", 0.5062, 0.5053, 1.0], ["Si", 0.6714, 0.8356, 0.9991], ["Si", 0.5043, 0.0047, 0.9991], ["Si", 0.6675, 0.3395, 0.0008], ["Si", 0.8433, 0.6706, 0.0013], ["Si", 0.836, 0.1666, 0.9994], ["C", 0.167, 0.6679, 0.0115], ["C", 0.3381, 0.0039, 0.0133], ["C", 0.1697, 0.1694, 0.0143], ["C", 0.3351, 0.5024, 0.0124], ["C", 0.5036, 0.8364, 0.0126], ["C", 0.5021, 0.3385, 0.0146], ["C", 0.6728, 0.6709, 0.0133], ["C", 0.8352, 0.0006, 0.0136], ["C", 0.6696, 0.1701, 0.0128], ["C", 0.8357, 0.5011, 0.0145], ["C", 0.0074, 0.8361, 0.0148], ["C", 0.0007, 0.3326, 0.0137], ["Si", 0.1665, 0.6669, 0.0539], ["Si", 0.334, 0.0003, 0.0547], ["Si", 0.1672, 0.1674, 0.0551], ["Si", 0.3334, 0.5005, 0.0543], ["Si", 0.5007, 0.8339, 0.0543], ["Si", 0.5003, 0.3344, 0.0552], ["Si", 0.6677, 0.6676, 0.0547], ["Si", 0.8331, 0.9999, 0.0547], ["Si", 0.6671, 0.1671, 0.0544], ["Si", 0.8338, 0.5, 0.0552], ["Si", 0.0017, 0.8336, 0.0553], ["Si", 0.9999, 0.3331, 0.0547], ["C", 0.1667, 0.5, 0.0684], ["C", 0.3333, 0.8333, 0.0684], ["C", 0.1667, 1.0, 0.0684], ["C", 0.3333, 0.3333, 0.0684], ["C", 0.5, 0.6667, 0.0684], ["C", 0.5, 0.1667, 0.0684], ["C", 0.6667, 0.5, 0.0684], ["C", 0.8333, 0.8333, 0.0684], ["C", 0.6667, 1.0, 0.0684], ["C", 0.8333, 0.3333, 0.0684], ["C", 0.0, 0.6667, 0.0684], ["C", 0.0, 0.1667, 0.0684], ["Si", 0.1667, 0.5, 0.1096], ["Si", 0.3333, 0.8333, 0.1096], ["Si", 0.1667, 1.0, 0.1096], ["Si", 0.3333, 0.3333, 0.1096], ["Si", 0.5, 0.6667, 0.1096], ["Si", 0.5, 0.1667, 0.1096], ["Si", 0.6667, 0.5, 0.1096], ["Si", 0.8333, 0.8333, 0.1096], ["Si", 0.6667, 1.0, 0.1096], ["Si", 0.8333, 0.3333, 0.1096], ["Si", 0.0, 0.6667, 0.1096], ["Si", 0.0, 0.1667, 0.1096], ["C", 0.1667, 0.6667, 0.1233], ["C", 0.3333, 0.0, 0.1233], ["C", 0.1667, 0.1667, 0.1233], ["C", 0.3333, 0.5, 0.1233], ["C", 0.5, 0.8333, 0.1233], ["C", 0.5, 0.3333, 0.1233], ["C", 0.6667, 0.6667, 0.1233], ["C", 0.8333, 0.0, 0.1233], ["C", 0.6667, 0.1667, 0.1233], ["C", 0.8333, 0.5, 0.1233], ["C", 0.0, 0.8333, 0.1233], ["C", 0.0, 0.3333, 0.1233], ["Si", 0.1667, 0.6667, 0.1644], ["Si", 0.3333, 0.0, 0.1644], ["Si", 0.1667, 0.1667, 0.1644], ["Si", 0.3333, 0.5, 0.1644], ["Si", 0.5, 0.8333, 0.1644], ["Si", 0.5, 0.3333, 0.1644], ["Si", 0.6667, 0.6667, 0.1644], ["Si", 0.8333, 0.0, 0.1644], ["Si", 0.6667, 0.1667, 0.1644], ["Si", 0.8333, 0.5, 0.1644], ["Si", 0.0, 0.8333, 0.1644], ["Si", 0.0, 0.3333, 0.1644], ["C", 1.0, 0.5, 0.178], ["C", 0.1667, 0.8333, 0.178], ["C", 0.0, 0.0, 0.178], ["C", 0.1667, 0.3333, 0.178], ["C", 0.3333, 0.6667, 0.178], ["C", 0.3333, 0.1667, 0.178], ["C", 0.5, 0.5, 0.178], ["C", 0.6667, 0.8333, 0.178], ["C", 0.5, 1.0, 0.178], ["C", 0.6667, 0.3333, 0.178], ["C", 0.8333, 0.6667, 0.178], ["C", 0.8333, 0.1667, 0.178], ["Si", 1.0, 0.5, 0.2192], ["Si", 0.1667, 0.8333, 0.2192], ["Si", 0.0, 0.0, 0.2192], ["Si", 0.1667, 0.3333, 0.2192], ["Si", 0.3333, 0.6667, 0.2192], ["Si", 0.3333, 0.1667, 0.2192], ["Si", 0.5, 0.5, 0.2192], ["Si", 0.6667, 0.8333, 0.2192], ["Si", 0.5, 1.0, 0.2192], ["Si", 0.6667, 0.3333, 0.2192], ["Si", 0.8333, 0.6667, 0.2192], ["Si", 0.8333, 0.1667, 0.2192], ["C", 0.1667, 0.6667, 0.233], ["C", 0.3333, 0.0, 0.233], ["C", 0.1667, 0.1667, 0.233], ["C", 0.3333, 0.5, 0.233], ["C", 0.5, 0.8333, 0.233], ["C", 0.5, 0.3333, 0.233], ["C", 0.6667, 0.6667, 0.233], ["C", 0.8333, 0.0, 0.233], ["C", 0.6667, 0.1667, 0.233], ["C", 0.8333, 0.5, 0.233], ["C", 0.0, 0.8333, 0.233], ["C", 0.0, 0.3333, 0.233], ["H", 0.1667, 0.6667, 0.2562], ["H", 0.3333, 0.0, 0.2562], ["H", 0.1667, 0.1667, 0.2562], ["H", 0.3333, 0.5, 0.2562], ["H", 0.5, 0.8333, 0.2562], ["H", 0.5, 0.3333, 0.2562], ["H", 0.6667, 0.6667, 0.2562], ["H", 0.8333, 0.0, 0.2562], ["H", 0.6667, 0.1667, 0.2562], ["H", 0.8333, 0.5, 0.2562], ["H", 0.0, 0.8333, 0.2562], ["H", 0.0, 0.3333, 0.2562], ["O", 0.6373, 0.4078, 0.8126], ["O", 0.3611, 0.8797, 0.9138], ["Pr", 0.9854, 0.3799, 0.8579], ["Pr", 0.9827, 0.1292, 0.8018], ["O", 0.728, 0.3134, 0.7594], ["Pr", 0.5187, 0.0899, 0.7366], ["O", 0.3472, 0.1818, 0.9656], ["O", 0.8287, 0.5055, 0.9025], ["O", 0.68, 0.3467, 0.634], ["O", 0.7667, 0.6708, 0.8531], ["O", 0.8362, 0.3409, 0.6895], ["Pr", 0.1037, 0.011, 0.6668], ["O", 0.39, 0.1301, 0.8502], ["O", 0.8457, 0.1883, 0.6311], ["Pr", 0.9378, 0.3426, 0.7302], ["O", 0.9812, 0.4765, 0.9639], ["O", 0.6651, 0.8569, 0.6317], ["O", 0.4796, 0.494, 0.6351], ["O", 0.9539, 0.5652, 0.8327], ["O", 0.8788, 0.8485, 0.9051], ["Pr", 0.2691, 0.9992, 0.8035], ["Hf", 0.3406, 0.0445, 0.9347], ["O", 0.2293, 0.2106, 0.8064], ["Pr", 0.1332, 0.6082, 0.7943], ["Pr", 0.7252, 0.6378, 0.9306], ["O", 0.9243, 0.3143, 0.8042], ["O", 0.212, 0.1034, 0.9129], ["O", 0.9645, 0.1454, 0.8553], ["Hf", 0.7166, 0.2778, 0.8029], ["O", 0.9736, 0.5822, 0.7447], ["Pr", 0.3309, 0.3737, 0.9321], ["O", 0.7488, 0.1039, 0.7229], ["O", 0.8908, 0.8098, 0.745], ["O", 0.3129, 0.8169, 0.819], ["O", 0.8273, 0.6671, 0.633], ["Pr", 0.7106, 0.5168, 0.7374], ["Pr", 0.2584, 0.2516, 0.7362], ["O", 0.2865, 0.7926, 0.7512], ["O", 0.9913, 0.1332, 0.7498], ["O", 0.1176, 0.8246, 0.6966], ["Pr", 0.7676, 0.8891, 0.8642], ["O", 0.2266, 0.4979, 0.833], ["Pr", 0.5336, 0.8431, 0.7985], ["Hf", 0.8155, 0.9554, 0.7325], ["O", 0.8498, 0.9405, 0.6909], ["O", 0.4921, 0.2999, 0.7278], ["Pr", 0.7475, 0.2769, 0.9318], ["O", 0.4683, 0.6603, 0.9109], ["Pr", 0.3979, 0.6646, 0.7274], ["Pr", 0.4965, 0.0142, 0.8676], ["Pr", 0.9502, 0.0682, 0.9305], ["O", 0.2408, 0.0312, 0.7501], ["Pr", 0.7045, 0.0737, 0.6685], ["Pr", 0.142, 0.6463, 0.9334], ["Pr", 0.0091, 0.7367, 0.868], ["O", 0.5158, 0.5125, 0.9644], ["Pr", 0.9115, 0.5322, 0.6599], ["O", 0.8363, 0.1609, 0.9636], ["Hf", 0.0955, 0.8075, 0.74], ["O", 0.1862, 0.3822, 0.8944], ["O", 0.676, 0.9927, 0.9073], ["O", 0.5047, 0.0065, 0.9625], ["O", 0.1903, 0.8589, 0.9624], ["O", 0.1583, 0.3335, 0.632], ["O", 0.7304, 0.5385, 0.6881], ["O", 0.062, 0.9358, 0.8413], ["O", 0.4977, 0.9979, 0.6328], ["O", 0.7741, 0.9033, 0.8119], ["Hf", 0.3418, 0.5857, 0.871], ["O", 0.7137, 0.2402, 0.8504], ["O", 0.865, 0.6767, 0.9663], ["O", 0.1507, 0.8248, 0.6333], ["O", 0.0667, 0.7894, 0.7873], ["O", 0.6173, 0.8512, 0.7521], ["O", 0.4794, 0.0831, 0.6888], ["O", 0.5585, 0.0746, 0.7964], ["O", 0.6687, 0.8354, 0.9624], ["O", 0.4271, 0.446, 0.8618], ["O", 0.1569, 0.32, 0.964], ["O", 0.0078, 0.9925, 0.9669], ["Pr", 0.5046, 0.3055, 0.6706], ["Pr", 0.4042, 0.4511, 0.8047], ["O", 0.2308, 0.2592, 0.6866], ["O", 0.603, 0.5975, 0.7769], ["O", 0.3208, 0.6442, 0.6342], ["Pr", 0.3278, 0.8355, 0.667], ["Hf", 0.285, 0.4602, 0.6639], ["Hf", 0.5222, 0.8449, 0.9341], ["O", 0.5092, 0.7778, 0.8532], ["O", 0.5143, 0.1824, 0.9097], ["O", 0.169, 0.622, 0.8826], ["O", 0.1935, 0.5393, 0.6903], ["Pr", 0.6332, 0.4114, 0.8626], ["O", 0.9756, 0.9896, 0.6301], ["O", 0.6635, 0.3523, 0.9656], ["O", 0.268, 0.471, 0.7653], ["Pr", 0.2068, 0.1812, 0.8634], ["Pr", 0.6688, 0.7113, 0.6667], ["Pr", 0.8266, 0.7063, 0.8016], ["O", 0.5214, 0.8259, 0.6896], ["O", 0.455, 0.5282, 0.6935], ["O", 0.344, 0.6835, 0.9626], ["O", 0.3212, 0.1575, 0.6344]]}, "structure_after_r2scan": {"lattice_angstrom": [[9.228, 5.328, 0.0], [-9.228, 5.328, 0.0], [0.0, 0.0, 45.94]], "sites_fractional": [["Si", 0.9991, 0.4979, 0.5875], ["Si", 0.1611, 0.8331, 0.5979], ["Si", 0.9919, 0.9982, 0.5958], ["Si", 0.1631, 0.3289, 0.5964], ["Si", 0.3312, 0.659, 0.598], ["Si", 0.3266, 0.1608, 0.5987], ["Si", 0.4934, 0.4957, 0.5984], ["Si", 0.6645, 0.8372, 0.5973], ["Si", 0.4954, 0.9946, 0.598], ["Si", 0.6596, 0.3267, 0.5979], ["Si", 0.831, 0.669, 0.5981], ["Si", 0.8299, 0.1692, 0.5973], ["C", 0.1665, 0.667, 0.5837], ["C", 0.3295, 0.9969, 0.5839], ["C", 0.1632, 0.1637, 0.5831], ["C", 0.33, 0.4958, 0.5829], ["C", 0.4941, 0.8283, 0.5834], ["C", 0.4955, 0.3303, 0.5845], ["C", 0.6625, 0.665, 0.5845], ["C", 0.8289, 0.0023, 0.5823], ["C", 0.6612, 0.1637, 0.5833], ["C", 0.8296, 0.4977, 0.5842], ["C", 0.9962, 0.8313, 0.5829], ["C", 0.9985, 0.3312, 0.5819], ["Si", 0.168, 0.6678, 0.5412], ["Si", 0.3325, 0.9999, 0.5426], ["Si", 0.1668, 0.1662, 0.5422], ["Si", 0.3338, 0.4995, 0.5421], ["Si", 0.4991, 0.8322, 0.5424], ["Si", 0.4984, 0.332, 0.5427], ["Si", 0.6658, 0.6668, 0.5428], ["Si", 0.8318, 0.0004, 0.5419], ["Si", 0.6646, 0.1651, 0.5423], ["Si", 0.832, 0.4995, 0.5412], ["Si", 0.9994, 0.8335, 0.5421], ["Si", 0.9998, 0.332, 0.5406], ["C", 0.1667, 0.5, 0.5281], ["C", 0.3333, 0.8333, 0.5281], ["C", 0.1667, 1.0, 0.5281], ["C", 0.3333, 0.3333, 0.5281], ["C", 0.5, 0.6667, 0.5281], ["C", 0.5, 0.1667, 0.5281], ["C", 0.6667, 0.5, 0.5281], ["C", 0.8333, 0.8333, 0.5281], ["C", 0.6667, 1.0, 0.5281], ["C", 0.8333, 0.3333, 0.5281], ["C", 0.0, 0.6667, 0.5281], ["C", 0.0, 0.1667, 0.5281], ["Si", 0.1667, 0.5, 0.4869], ["Si", 0.3333, 0.8333, 0.4869], ["Si", 0.1667, 1.0, 0.4869], ["Si", 0.3333, 0.3333, 0.4869], ["Si", 0.5, 0.6667, 0.4869], ["Si", 0.5, 0.1667, 0.4869], ["Si", 0.6667, 0.5, 0.4869], ["Si", 0.8333, 0.8333, 0.4869], ["Si", 0.6667, 1.0, 0.4869], ["Si", 0.8333, 0.3333, 0.4869], ["Si", 0.0, 0.6667, 0.4869], ["Si", 0.0, 0.1667, 0.4869], ["C", 0.1667, 0.6667, 0.4732], ["C", 0.3333, 0.0, 0.4732], ["C", 0.1667, 0.1667, 0.4732], ["C", 0.3333, 0.5, 0.4732], ["C", 0.5, 0.8333, 0.4732], ["C", 0.5, 0.3333, 0.4732], ["C", 0.6667, 0.6667, 0.4732], ["C", 0.8333, 0.0, 0.4732], ["C", 0.6667, 0.1667, 0.4732], ["C", 0.8333, 0.5, 0.4732], ["C", 0.0, 0.8333, 0.4732], ["C", 0.0, 0.3333, 0.4732], ["Si", 0.1667, 0.6667, 0.4321], ["Si", 0.3333, 0.0, 0.4321], ["Si", 0.1667, 0.1667, 0.4321], ["Si", 0.3333, 0.5, 0.4321], ["Si", 0.5, 0.8333, 0.4321], ["Si", 0.5, 0.3333, 0.4321], ["Si", 0.6667, 0.6667, 0.4321], ["Si", 0.8333, 0.0, 0.4321], ["Si", 0.6667, 0.1667, 0.4321], ["Si", 0.8333, 0.5, 0.4321], ["Si", 0.0, 0.8333, 0.4321], ["Si", 0.0, 0.3333, 0.4321], ["C", 1.0, 0.5, 0.4185], ["C", 0.1667, 0.8333, 0.4185], ["C", 0.0, 0.0, 0.4185], ["C", 0.1667, 0.3333, 0.4185], ["C", 0.3333, 0.6667, 0.4185], ["C", 0.3333, 0.1667, 0.4185], ["C", 0.5, 0.5, 0.4185], ["C", 0.6667, 0.8333, 0.4185], ["C", 0.5, 1.0, 0.4185], ["C", 0.6667, 0.3333, 0.4185], ["C", 0.8333, 0.6667, 0.4185], ["C", 0.8333, 0.1667, 0.4185], ["Si", 1.0, 0.5, 0.3773], ["Si", 0.1667, 0.8333, 0.3773], ["Si", 0.0, 0.0, 0.3773], ["Si", 0.1667, 0.3333, 0.3773], ["Si", 0.3333, 0.6667, 0.3773], ["Si", 0.3333, 0.1667, 0.3773], ["Si", 0.5, 0.5, 0.3773], ["Si", 0.6667, 0.8333, 0.3773], ["Si", 0.5, 1.0, 0.3773], ["Si", 0.6667, 0.3333, 0.3773], ["Si", 0.8333, 0.6667, 0.3773], ["Si", 0.8333, 0.1667, 0.3773], ["C", 0.1667, 0.6667, 0.3636], ["C", 0.3333, 0.0, 0.3636], ["C", 0.1667, 0.1667, 0.3636], ["C", 0.3333, 0.5, 0.3636], ["C", 0.5, 0.8333, 0.3636], ["C", 0.5, 0.3333, 0.3636], ["C", 0.6667, 0.6667, 0.3636], ["C", 0.8333, 0.0, 0.3636], ["C", 0.6667, 0.1667, 0.3636], ["C", 0.8333, 0.5, 0.3636], ["C", 0.0, 0.8333, 0.3636], ["C", 0.0, 0.3333, 0.3636], ["H", 0.1667, 0.6667, 0.3403], ["H", 0.3333, 0.0, 0.3403], ["H", 0.1667, 0.1667, 0.3403], ["H", 0.3333, 0.5, 0.3403], ["H", 0.5, 0.8333, 0.3403], ["H", 0.5, 0.3333, 0.3403], ["H", 0.6667, 0.6667, 0.3403], ["H", 0.8333, 0.0, 0.3403], ["H", 0.6667, 0.1667, 0.3403], ["H", 0.8333, 0.5, 0.3403], ["H", 0.0, 0.8333, 0.3403], ["H", 0.0, 0.3333, 0.3403], ["Si", 0.9951, 0.4949, 0.999], ["Si", 0.1705, 0.8356, 0.9981], ["Si", 0.0072, 0.0016, 0.0016], ["Si", 0.1669, 0.3357, 0.9999], ["Si", 0.338, 0.6703, 0.0002], ["Si", 0.3375, 0.1704, 0.0007], ["Si", 0.5029, 0.5021, 0.9993], ["Si", 0.672, 0.8346, 0.9989], ["Si", 0.5045, 0.0036, 0.9985], ["Si", 0.6684, 0.3411, 0.0001], ["Si", 0.8427, 0.672, 0.0013], ["Si", 0.8379, 0.1655, 0.9986], ["C", 0.1668, 0.666, 0.0119], ["C", 0.3371, 0.0015, 0.0126], ["C", 0.1716, 0.1715, 0.014], ["C", 0.3361, 0.5027, 0.013], ["C", 0.5055, 0.8375, 0.0127], ["C", 0.5016, 0.3365, 0.014], ["C", 0.6704, 0.6685, 0.0129], ["C", 0.8364, 0.9999, 0.0132], ["C", 0.6706, 0.1706, 0.0118], ["C", 0.8355, 0.502, 0.0143], ["C", 0.0078, 0.8362, 0.0146], ["C", 0.0, 0.3325, 0.0134], ["Si", 0.1659, 0.6663, 0.054], ["Si", 0.3337, 0.9998, 0.0543], ["Si", 0.1677, 0.1678, 0.0549], ["Si", 0.3337, 0.5002, 0.0545], ["Si", 0.5012, 0.8344, 0.0544], ["Si", 0.5002, 0.3341, 0.0549], ["Si", 0.6671, 0.667, 0.0544], ["Si", 0.8334, 0.9998, 0.0545], ["Si", 0.6673, 0.1673, 0.054], ["Si", 0.8337, 0.5, 0.0549], ["Si", 0.0019, 0.8336, 0.0551], ["Si", 0.9996, 0.3328, 0.0545], ["C", 0.1667, 0.5, 0.0684], ["C", 0.3333, 0.8333, 0.0684], ["C", 0.1667, 1.0, 0.0684], ["C", 0.3333, 0.3333, 0.0684], ["C", 0.5, 0.6667, 0.0684], ["C", 0.5, 0.1667, 0.0684], ["C", 0.6667, 0.5, 0.0684], ["C", 0.8333, 0.8333, 0.0684], ["C", 0.6667, 1.0, 0.0684], ["C", 0.8333, 0.3333, 0.0684], ["C", 0.0, 0.6667, 0.0684], ["C", 0.0, 0.1667, 0.0684], ["Si", 0.1667, 0.5, 0.1096], ["Si", 0.3333, 0.8333, 0.1096], ["Si", 0.1667, 1.0, 0.1096], ["Si", 0.3333, 0.3333, 0.1096], ["Si", 0.5, 0.6667, 0.1096], ["Si", 0.5, 0.1667, 0.1096], ["Si", 0.6667, 0.5, 0.1096], ["Si", 0.8333, 0.8333, 0.1096], ["Si", 0.6667, 1.0, 0.1096], ["Si", 0.8333, 0.3333, 0.1096], ["Si", 0.0, 0.6667, 0.1096], ["Si", 0.0, 0.1667, 0.1096], ["C", 0.1667, 0.6667, 0.1233], ["C", 0.3333, 0.0, 0.1233], ["C", 0.1667, 0.1667, 0.1233], ["C", 0.3333, 0.5, 0.1233], ["C", 0.5, 0.8333, 0.1233], ["C", 0.5, 0.3333, 0.1233], ["C", 0.6667, 0.6667, 0.1233], ["C", 0.8333, 0.0, 0.1233], ["C", 0.6667, 0.1667, 0.1233], ["C", 0.8333, 0.5, 0.1233], ["C", 0.0, 0.8333, 0.1233], ["C", 0.0, 0.3333, 0.1233], ["Si", 0.1667, 0.6667, 0.1644], ["Si", 0.3333, 0.0, 0.1644], ["Si", 0.1667, 0.1667, 0.1644], ["Si", 0.3333, 0.5, 0.1644], ["Si", 0.5, 0.8333, 0.1644], ["Si", 0.5, 0.3333, 0.1644], ["Si", 0.6667, 0.6667, 0.1644], ["Si", 0.8333, 0.0, 0.1644], ["Si", 0.6667, 0.1667, 0.1644], ["Si", 0.8333, 0.5, 0.1644], ["Si", 0.0, 0.8333, 0.1644], ["Si", 0.0, 0.3333, 0.1644], ["C", 1.0, 0.5, 0.178], ["C", 0.1667, 0.8333, 0.178], ["C", 0.0, 0.0, 0.178], ["C", 0.1667, 0.3333, 0.178], ["C", 0.3333, 0.6667, 0.178], ["C", 0.3333, 0.1667, 0.178], ["C", 0.5, 0.5, 0.178], ["C", 0.6667, 0.8333, 0.178], ["C", 0.5, 1.0, 0.178], ["C", 0.6667, 0.3333, 0.178], ["C", 0.8333, 0.6667, 0.178], ["C", 0.8333, 0.1667, 0.178], ["Si", 1.0, 0.5, 0.2192], ["Si", 0.1667, 0.8333, 0.2192], ["Si", 0.0, 0.0, 0.2192], ["Si", 0.1667, 0.3333, 0.2192], ["Si", 0.3333, 0.6667, 0.2192], ["Si", 0.3333, 0.1667, 0.2192], ["Si", 0.5, 0.5, 0.2192], ["Si", 0.6667, 0.8333, 0.2192], ["Si", 0.5, 1.0, 0.2192], ["Si", 0.6667, 0.3333, 0.2192], ["Si", 0.8333, 0.6667, 0.2192], ["Si", 0.8333, 0.1667, 0.2192], ["C", 0.1667, 0.6667, 0.233], ["C", 0.3333, 0.0, 0.233], ["C", 0.1667, 0.1667, 0.233], ["C", 0.3333, 0.5, 0.233], ["C", 0.5, 0.8333, 0.233], ["C", 0.5, 0.3333, 0.233], ["C", 0.6667, 0.6667, 0.233], ["C", 0.8333, 0.0, 0.233], ["C", 0.6667, 0.1667, 0.233], ["C", 0.8333, 0.5, 0.233], ["C", 0.0, 0.8333, 0.233], ["C", 0.0, 0.3333, 0.233], ["H", 0.1667, 0.6667, 0.2562], ["H", 0.3333, 0.0, 0.2562], ["H", 0.1667, 0.1667, 0.2562], ["H", 0.3333, 0.5, 0.2562], ["H", 0.5, 0.8333, 0.2562], ["H", 0.5, 0.3333, 0.2562], ["H", 0.6667, 0.6667, 0.2562], ["H", 0.8333, 0.0, 0.2562], ["H", 0.6667, 0.1667, 0.2562], ["H", 0.8333, 0.5, 0.2562], ["H", 0.0, 0.8333, 0.2562], ["H", 0.0, 0.3333, 0.2562], ["O", 0.6225, 0.3754, 0.8127], ["O", 0.3534, 0.8639, 0.9131], ["Pr", 0.9772, 0.3492, 0.8566], ["Pr", 0.9725, 0.0979, 0.8017], ["O", 0.7222, 0.29, 0.7598], ["Pr", 0.5119, 0.0721, 0.7368], ["O", 0.3457, 0.1735, 0.9647], ["O", 0.8053, 0.4659, 0.9013], ["O", 0.6664, 0.3362, 0.6336], ["O", 0.7502, 0.6353, 0.8521], ["O", 0.8241, 0.3144, 0.6913], ["Pr", 0.1025, 0.9918, 0.6662], ["O", 0.3883, 0.1149, 0.85], ["O", 0.8411, 0.2003, 0.6317], ["Pr", 0.9265, 0.3112, 0.7328], ["O", 0.9781, 0.4781, 0.9634], ["O", 0.6666, 0.8507, 0.6323], ["O", 0.4772, 0.4893, 0.6348], ["O", 0.9368, 0.5305, 0.8311], ["O", 0.853, 0.8049, 0.9048], ["Pr", 0.2603, 0.9738, 0.8052], ["Hf", 0.3295, 0.0262, 0.9347], ["O", 0.2185, 0.1818, 0.8066], ["Pr", 0.1251, 0.5888, 0.795], ["Pr", 0.7139, 0.5913, 0.9325], ["O", 0.9178, 0.2847, 0.8029], ["O", 0.1994, 0.0838, 0.9128], ["O", 0.9516, 0.1124, 0.8546], ["Hf", 0.7095, 0.2523, 0.8036], ["O", 0.9771, 0.5583, 0.7467], ["Pr", 0.3135, 0.3454, 0.932], ["O", 0.7377, 0.0729, 0.7233], ["O", 0.8889, 0.7806, 0.7434], ["O", 0.3089, 0.7995, 0.8232], ["O", 0.8298, 0.6603, 0.6334], ["Pr", 0.7116, 0.4915, 0.7364], ["Pr", 0.2517, 0.2264, 0.7362], ["O", 0.2926, 0.7624, 0.7568], ["O", 0.9833, 0.1063, 0.7494], ["O", 0.1293, 0.8164, 0.6986], ["Pr", 0.758, 0.856, 0.8625], ["O", 0.2223, 0.4781, 0.8307], ["Pr", 0.5205, 0.8223, 0.7977], ["Hf", 0.8075, 0.9279, 0.7319], ["O", 0.847, 0.9156, 0.6905], ["O", 0.4877, 0.2777, 0.7269], ["Pr", 0.7311, 0.2517, 0.9325], ["O", 0.427, 0.6349, 0.9118], ["Pr", 0.3952, 0.639, 0.7276], ["Pr", 0.4807, 0.9796, 0.8672], ["Pr", 0.916, 0.0191, 0.9301], ["O", 0.244, 0.0063, 0.752], ["Pr", 0.6959, 0.0508, 0.6686], ["Pr", 0.1601, 0.6205, 0.9332], ["Pr", 0.9865, 0.6955, 0.8685], ["O", 0.5041, 0.5024, 0.9633], ["Pr", 0.8852, 0.4883, 0.658], ["O", 0.8373, 0.1532, 0.9626], ["Hf", 0.0892, 0.7855, 0.7415], ["O", 0.1707, 0.3514, 0.892], ["O", 0.6675, 0.9693, 0.9061], ["O", 0.5056, 0.0029, 0.9614], ["O", 0.1884, 0.8425, 0.9616], ["O", 0.155, 0.3302, 0.6316], ["O", 0.7245, 0.5156, 0.6866], ["O", 0.0581, 0.9083, 0.8439], ["O", 0.4956, 0.9864, 0.6332], ["O", 0.7657, 0.8709, 0.8103], ["Hf", 0.3296, 0.5585, 0.8698], ["O", 0.7052, 0.2069, 0.8499], ["O", 0.8649, 0.6853, 0.9664], ["O", 0.1543, 0.8242, 0.6335], ["O", 0.0558, 0.7678, 0.7883], ["O", 0.6111, 0.8164, 0.7517], ["O", 0.476, 0.0621, 0.6881], ["O", 0.5509, 0.0505, 0.7954], ["O", 0.6712, 0.8346, 0.9619], ["O", 0.4146, 0.4202, 0.8615], ["O", 0.1628, 0.3397, 0.9641], ["O", 0.0233, 0.0019, 0.9669], ["Pr", 0.4932, 0.2877, 0.672], ["Pr", 0.397, 0.4195, 0.8046], ["O", 0.2262, 0.2375, 0.6862], ["O", 0.5967, 0.5569, 0.7744], ["O", 0.3169, 0.6372, 0.6337], ["Pr", 0.3223, 0.8156, 0.6675], ["Hf", 0.2858, 0.4495, 0.6633], ["Hf", 0.5153, 0.8295, 0.9344], ["O", 0.5041, 0.7514, 0.8525], ["O", 0.5042, 0.1672, 0.9092], ["O", 0.1501, 0.5903, 0.8816], ["O", 0.2016, 0.5364, 0.6894], ["Pr", 0.6109, 0.3677, 0.8631], ["O", 0.9753, 0.9906, 0.6303], ["O", 0.6657, 0.3589, 0.9645], ["O", 0.2673, 0.432, 0.7623], ["Pr", 0.1944, 0.1523, 0.8639], ["Pr", 0.6643, 0.6927, 0.6662], ["Pr", 0.8098, 0.6675, 0.8021], ["O", 0.519, 0.803, 0.6888], ["O", 0.4533, 0.5052, 0.6929], ["O", 0.3517, 0.6845, 0.9642], ["O", 0.3179, 0.1527, 0.6343]]}, "definitions": "The barrier for holes is the channel's valence edge less the insulator's, and that for electrons is the insulator's conduction edge less the channel's. By our own rule, the glass's valence edge passes over one filled level for every 20 anions, which in oxides usually puts it 0.2 to 0.7 eV under the highest, and with nitrogen can put it further. Its conduction edge passes over up to as many empty levels that are spread over fewer than ten atoms.", "notes_on_the_results": {"caveats": ["Half or more of this design's stacks partly crystallised, so its mean barriers aren't those of a wholly amorphous insulator."]}, "run_times": ["r²SCAN and HSE06 on the channel's crystal in our DFT code (8 atoms): 8 s on 16 vCPUs (Intel Xeon).", "melt, quench and vibrations of the glass with PET-MAD, 6 runs (91 atoms): 1,453 to 1,594 s each on 4 vCPUs (AMD EPYC).", "r²SCAN relaxation of the glass in our DFT code, 6 runs (91 atoms): 273 to 526 s each on 16 vCPUs (AMD EPYC, Intel Xeon).", "levels of the glass in our DFT code, once with HSE06 and twice with dielectric-dependent PBE0, 6 runs (91 atoms): 202 to 621 s each on 16 vCPUs (AMD EPYC, Intel Xeon).", "melt and quench of the insulator on the channel with PET-MAD, 10 runs (271 atoms): 1,224 to 1,669 s each on 16 vCPUs (AMD EPYC).", "r²SCAN relaxation of the stack in our DFT code, 10 runs (367 atoms): 248 to 739 s each on 16 vCPUs (AMD EPYC, Intel Xeon)."]}